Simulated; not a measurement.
{"formula": "Ba2SmInTe5", "space_group": "Cmc2_1", "property": "relaxed structure and ground state", "method": {"name": "RPBE", "program": "our DFT code", "in_general": "The crystal is relaxed with density functional theory in our DFT code, a plane-wave PAW code, using RPBE, a GGA functional, with spin. DFT starts from a learned potential's guess (PET-MAD or PET-OMat) where that lies near the starting structure, and from the starting structure too where the guess goes far. A few collinear magnetic orders are tried wherever a moment survives, and the relaxation keeps the starting symmetry unless such an order lowers it. All this is at 0 K, for perfectly ordered crystals, without zero-point energy, spin–orbit coupling, a Hubbard U or long-range dispersion forces.", "caveats": ["Sm's empty 4f level may really lie below the conduction band, and narrow the gap.", "Holding 4f in the core can leave false steps in formation energy against La and Lu, which keep it in the valence. We haven't measured them in RPBE. A frozen 4f shell overstates the lanthanides' contraction. In our r²SCAN tests against measured cells, insulators' volumes were typically 2% too large with Pr or Nd and 1 to 2% too small with Dy to Tm, against 0.5% too large with Y, La or Lu.", "Spin–orbit coupling, which is left out, may narrow this gap. In our tests on 257 tellurides, pooled over methods from PBE and r²SCAN to hybrids and G₀W₀, it took 0.2 eV off the gap in the median, and up to 0.6.", "Our PAW files hold the 4f electrons of Sm in the core, as those of a trivalent ion, so its 4f moments and levels are left out unless a method treats that shell by name."]}, "notes": ["Sm is calculated as trivalent, with its 4f electrons held in the core, so their moment and levels are left out. Its PAW file is pslibrary's, regenerated by Quantum ESPRESSO 7.5's atomic code with an added f projector that was set by agreement with VASP.", "Holding 4f in the core can leave false steps in formation energy against La and Lu, which keep it in the valence. We haven't measured them in RPBE. A frozen 4f shell overstates the lanthanides' contraction. In our r²SCAN tests against measured cells, insulators' volumes were typically 2% too large with Pr or Nd and 1 to 2% too small with Dy to Tm, against 0.5% too large with Y, La or Lu. Sm's empty 4f level may really lie below the conduction band, and narrow the gap."], "structure": {"cell": {"a": 4.658, "b": 21.165, "c": 14.553}, "sites": [["Ba", "4a", 0, 0.1207, 0], ["Ba", "4a", 0, 0.1271, 0.3642], ["Sm", "4a", 0, 0.2093, 0.6607], ["In", "4a", 0, 0.4398, 0.2463], ["Te", "4a", 0, 0.0514, 0.63], ["Te", "4a", 0, 0.2919, 0.0152], ["Te", "4a", 0, 0.3102, 0.3151], ["Te", "4a", 0, 0.3544, 0.6793], ["Te", "4a", 0, 0.4985, 0.9155]], "relaxed_in": "RPBE", "starting_structure": "a measured one from the Crystallography Open Database", "before_relaxation": {"space_group": "Cmc2_1", "cell": {"a": 4.535, "b": 20.151, "c": 14.086}, "sites": [["Ba", "4a", 0, 0.1184, 0], ["Ba", "4a", 0, 0.1293, 0.3657], ["Sm", "4a", 0, 0.2089, 0.6646], ["In", "4a", 0, 0.444, 0.2475], ["Te", "4a", 0, 0.0476, 0.631], ["Te", "4a", 0, 0.2924, 0.0178], ["Te", "4a", 0, 0.3107, 0.3205], ["Te", "4a", 0, 0.3584, 0.6809], ["Te", "4a", 0, 0.496, 0.9199]]}}, "values": {"volume_Å3_per_atom": 39.85, "density_g_per_cm3": 5.45, "formation_energy_eV_per_atom": -1.32, "band_gap_eV": 0.81, "least_direct_gap_eV": 0.81, "magnetic_order_without_4f_moments": "none"}, "measured": ["Measured at 153 K: a = 4.535 Å, b = 20.151 Å and c = 14.086 Å (Yin et al., Inorganic Chemistry, 2012; COD 4330902). The relaxed volume is 11.5% larger. In the measured cell, the relaxed fractional coordinates put every atom within 0.09 Å of its measured place."], "notes_on_the_results": {"notes": ["Relaxed Ba₂SmInTe₅: space group Cmc2_1, 18 atoms in the primitive cell, 39.85 Å³ per atom, 5.45 g/cm³", "Neighbours: Ba1 and Ba2 have 8 Te at 3.54 to 4.19 Å. Sm has 6 Te at 3.08 to 3.37 Å [SmTe₆ octahedron, angles 84 to 95°]. In has 4 Te (1 at 2.79, 2 at 2.89 and 1 at 2.92 Å) [InTe₄ tetrahedron, angles 98 to 119°]. Te1 has 2 In at 2.89 Å (108° apart), 1 Sm at 3.37 Å and 2 Ba at 4.10 and 4.19 Å. Te2 has 2 Sm at 3.15 Å (95° apart) and 3 Ba at 3.63 Å. Te3 has 1 In at 2.92 Å, 2 Sm at 3.26 Å and 3 Ba (2 at 3.85 and 1 at 3.94 Å). Te4 has 1 Sm at 3.08 Å and 4 Ba (2 at 3.54 and 2 at 3.58 Å). Te5 has 1 In at 2.79 Å and 4 Ba (2 at 3.61 and 2 at 3.69 Å).", "Formation energy: −1.320 eV per atom, from bcc Ba (space group Im-3m), rhombohedral Sm (space group R-3m), tetragonal In (space group I4/mmm) and trigonal Te (space group P3_121).", "Magnetism: no moments survive from a start with parallel spins. Sm's 4f moment is left out, since its 4f electrons are held in the core.", "Band gap (RPBE): 0.81 eV, direct, at Γ. Spin–orbit coupling, which is left out, may narrow this gap. In our tests on 257 tellurides, pooled over methods from PBE and r²SCAN to hybrids and G₀W₀, it took 0.2 eV off the gap in the median, and up to 0.6."]}, "run_times": {"this_calculation": ["The learned potential PET-OMat, first guess at the structure, which DFT may not use (18 atoms): 9 s on 4 vCPUs (AMD EPYC).", "Our DFT code, RPBE single point, 2 runs (18 atoms): 84 s (20 k-points, spin-polarised) and 1.7 min (80 k-points) on 4 vCPUs (AMD EPYC).", "Our DFT code, RPBE relaxation, 2 runs (18 atoms): 49 s (81 k-points, 2 steps) and 96 s (40 k-points, 9 steps) on 16 vCPUs (AMD EPYC).", "Our DFT code, RPBE single point with band energies (18 atoms, 40 k-points, bands at 66 k-points): 60 s on 16 vCPUs (AMD EPYC).", "Our DFT code, RPBE single point with band energies (18 atoms, 40 k-points, bands at 16 k-points): 2.0 min on 4 vCPUs (AMD EPYC).", "Together these used 76 vCPU-minutes."]}}